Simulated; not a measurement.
{"formula": "MnB4O7", "space_group": "Cmcm", "property": "band gap", "method": {"name": "HSE06, without phonons or spin–orbit coupling", "program": "dft", "known_error": "We have no test on such salts of divalent manganese, and in our tests on ten ionic halides without moments, to which it gave 4 to 6 eV, HSE06 was 1.1 to 2.6 eV narrower than the measured band gap."}, "notes": ["Whether the gap is direct is judged in the zone of the magnetic cell, which is twice as large as the crystal's primitive cell and folds its bands.", "Excitations within a partly filled d shell can absorb light far below this gap.", "The remaining notes are on the crystal's structure and ground state.", "A real form can lie above another if it is made at high pressure or temperature. DFT can also misrank two forms, as r²SCAN puts rutile above anatase, and hcp Co above bcc.", "r²SCAN+U can choose the wrong magnetic order, or give one to a crystal that really has none."], "values": {"band_gap_eV": 6.57, "gap_type": "direct", "least_direct_gap_eV": 6.57, "sizes_of_the_largest_moments_within_atomic_spheres_μB": {"Mn": 4.25}}, "structure": {"cell": {"a": 10.888, "b": 6.65, "c": 5.191}, "sites": [["Mn", "4c", 0, 0.2223, 0.25], ["B", "8e", 0.293, 0, 0], ["B", "8g", 0.1194, 0.7966, 0.25], ["O", "4c", 0, 0.9015, 0.25], ["O", "8g", 0.2156, 0.9737, 0.25], ["O", "16h", 0.1331, 0.3222, 0.5234]], "relaxed_in": "r²SCAN+U (U = 1.7 eV on Mn)", "starting_structure": "a calculated one from the Materials Project"}, "ground_state": {"method": "r²SCAN+U", "program": "dft", "energy_above_hull_meV_per_atom": 31, "band_gap_eV": 5.37, "magnetic_order": "antiferromagnetic"}, "notes_on_the_results": {"notes": ["The remaining notes are on the crystal's structure and ground state.", "The crystal lies 31 meV per atom above another structure of this formula, one from the Materials Project in space group Pbca."]}, "run_times": {"this_property": ["HSE06 single point (48 atoms, 18 k-points, spin-polarised): 3.9 min on 16 vCPUs (AMD EPYC)."]}}